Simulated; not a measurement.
{"formula": "HfO2", "space_group": "Pbcn", "property": "dielectric response", "method": {"name": "r²SCAN perturbation theory, at 0 K", "program": "dft", "known_error": "In our tests against measurements, in r²SCAN, electronic permittivities under 5, in transition metals' compounds, were typically 10% off (4 crystals), and static ones from 20 to 40 were 16% off (20, mostly measured at room temperature)."}, "notes": ["The indices and the reflectance, at normal incidence, hold well below the gap and above the vibrations, and the polarisability is by Clausius and Mossotti's relation. A single permittivity is a mean over directions, and the single index and the reflectance follow from the mean electronic permittivity. The principal indices are listed lowest first, and the birefringence is their spread.", "Tensors have x along a and y in the plane of a and b, and a Born tensor is that of the atom at its site's listed position, with a row for each direction of the field.", "The listed frequencies are harmonic, at Γ and transverse, with each degenerate set given once. Stability away from Γ wasn't calculated.", "The values leave out spin–orbit coupling.", "The remaining notes are on the crystal's structure and ground state.", "The gap in r²SCAN is typically 20 to 30% too narrow, by our tests."], "values": {"static_permittivity": 21.6, "electronic_permittivity": 4.38, "ionic_permittivity": 17.2, "refractive_index": 2.09, "principal_refractive_indices": [2.055, 2.099, 2.127], "birefringence": 0.072, "reflectance_below_the_gap": 0.125, "electronic_polarisability_Å3_per_formula_unit": 4.65, "static_permittivity_tensor": [[21.4, 0, 0], [0, 18.8, 0], [0, 0, 24.5]], "electronic_permittivity_tensor": [[4.4, 0, 0], [0, 4.22, 0], [0, 0, 4.52]], "born_charges_e": [{"site": "Hf", "mean": 5.39, "tensor": [[5.41, 0, -0.31], [0, 5.12, 0], [-0.18, 0, 5.65]]}, {"site": "O", "mean": -2.7, "tensor": [[-2.7, -0.98, -0.85], [-1.0, -2.56, 0], [-0.84, 0.16, -2.82]]}], "infrared_active_frequencies_cm-1": [152, 158, 199, 251, 267, 339, 416, 442, 483, 530, 692], "permittivity_that_each_adds": [0.0, 1.45, 3.53, 2.61, 3.54, 2.22, 1.31, 1.66, 0.47, 0.39, 0.02], "other_optical_frequencies_cm-1": [105, 106, 128, 157, 164, 179, 214, 265, 286, 310, 335, 380, 435, 437, 458, 509, 545, 583, 608, 632, 657, 787], "highest_polar_longitudinal_frequency_cm-1": 753}, "measured": ["Measured on HfO2 (phase not stated): electronic permittivity 4 (refractive index squared).", "Measured on HfO2 (monoclinic, P21/c): highest zone-centre phonon 774 cm⁻¹ (highest Raman-active mode, Raman spectroscopy).", "Measured on HfO2 (P21/c): highest zone-centre phonon 773 cm⁻¹ (Raman scattering).", "Measured on HfO2 (phase not stated): refractive index 1.95 (infrared).", "Measured on HfO2 (phase not stated): refractive index 2.122 (at 589 nm).", "Measured on HfO2 (phase not stated): static permittivity 25 (gate dielectric).", "Measured on HfO2 (phase not stated): static permittivity 25 (298 K).", "Measured on HfO2 (phase not stated): static permittivity 21 (approximate value)."], "structure": {"cell": {"a": 4.904, "b": 5.741, "c": 5.223}, "sites": [["Hf", "4c", 0, 0.1779, 0.25], ["O", "8d", 0.2253, 0.1072, 0.5778]], "relaxed_in": "r²SCAN", "starting_structure": "a calculated one from the Alexandria database"}, "ground_state": {"method": "r²SCAN", "program": "dft", "energy_above_hull_meV_per_atom": 27, "magnetic_order": "none"}, "notes_on_the_results": {"notes": ["Of the 17.2 that the ions add to the mean permittivity, 3.54 comes from the vibration at 267 cm⁻¹ (kinetic energy 88% O and 12% Hf), 3.53 from that at 199 cm⁻¹ (90% O and 10% Hf) and 2.61 from that at 251 cm⁻¹ (59% Hf and 41% O). The lowest vibration that adds 0.1 or more is at 158 cm⁻¹ (69% O and 31% Hf), and adds 1.45. The polar vibrations' mean frequency, weighted by what each adds and taken over inverse squares, is 249 cm⁻¹.", "The lowest optical vibration's kinetic energy is 94% Hf, and the highest one's 99% O.", "The structure's symmetry forbids piezoelectricity.", "The remaining notes are on the crystal's structure and ground state.", "The crystal lies 27 meV per atom above another structure of this formula, a measured one (COD 1528988) in space group P2_1/c."]}, "run_times": {"this_property": ["r²SCAN DFPT Γ-point phonons, permittivity and Born charges with their ground state (12 atoms, 72 k-points, further k-points of its own for the field's response): 20 s on 16 vCPUs (Intel Xeon)."]}}